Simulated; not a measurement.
{"formula": "TiCl3", "space_group": "P6_3/mcm", "property": "altermagnetism and spin splitting", "method": {"name": "r²SCAN+U+rVV10 (U = 1.4 eV on Ti)", "program": "our DFT code", "known_error": "Its classing of a given order agreed with a second analysis for all 137 antiferromagnets in our tests, and r²SCAN overstated the largest splitting by 40% in the one metal that we set against photoemission (Yang et al., arXiv:2405.12575)."}, "notes": ["These values belong to the calculated collinear order, which may well not be the real one, and another order would have others.", "The remaining notes are on the crystal's structure and ground state.", "A real form can lie above another if it is made at high pressure or temperature. DFT can also misrank two forms, as r²SCAN puts rutile above anatase, and hcp Co above bcc.", "In our tests on five chlorides and bromides, the gap in r²SCAN with a U was up to 1.5 eV too narrow.", "r²SCAN+U+rVV10 can choose the wrong magnetic order, or give one to a crystal that really has none.", "A U can give moments to a compound with one d electron that really has none, as it does the metal SrVO₃, and VO₂, whose ions really pair."], "caution": "The crystal's structure or ground state is in some doubt; see the notes after the results.", "structure": {"cell": {"a": 6.196, "c": 5.889}, "sites": [["Ti", "2b", 0, 0, 0], ["Cl", "6g", 0.3112, 0, 0.25]], "relaxed_in": "r²SCAN+U+rVV10 (U = 1.4 eV on Ti)", "starting_structure": "a measured one from the Crystallography Open Database"}, "values": {"is_altermagnet": true, "largest_spin_moment_within_a_sphere_μB": 0.73, "wave_type": "g", "mean_splitting_in_the_top_1_eV_of_filled_states_eV": 0.006, "mean_splitting_in_the_bottom_1_eV_of_empty_states_eV": 0.006, "largest_splitting_in_those_filled_states_eV": 0.024, "is_clearly_below_other_sorts_of_order": false, "best_other_order_less_best_altermagnet_meV_per_magnetic_atom": -0.1}, "ground_state": {"method": "r²SCAN+U+rVV10", "program": "our DFT code", "energy_above_hull_meV_per_atom": 32, "magnetic_order": "antiferromagnetic"}, "repeats": [{"of": "an analysis of altermagnetism", "report": ["VASP calculated it again in r²SCAN+U+rVV10, from its magnetic order and with no atom moved. The largest moment in an atom's sphere is 0.71 μB, where it was 0.73.", "Spin symmetry: it is an altermagnet, of g-wave type. No translation or inversion takes one spin's atoms to the other's, but a sixfold screw rotation does. So the two spins' bands are split, with a sign that changes across four surfaces through Γ. VASP made no search of its own for magnetic orders. It recalculated the altermagnet and the ground state's best order that isn't one. Against the altermagnet, that rival lies within 0.5 meV per Ti of it, which is too close to rank. That compares the best order of each sort on the structure and k-points of the search's rougher runs, and so leaves out what each gains by relaxing. The order that alternates from cell to cell across the (100) planes lies within 0.5 meV per Ti of it, which is too close to rank. The ground state's other ways to double the cell weren't repeated.", "Spin splitting (r²SCAN+U+rVV10, without spin–orbit coupling): a state in the top 1 eV of the valence bands lies 0.004 eV on average from the same band of the other spin at its k-point, and one in the bottom 1 eV of the conduction bands 0.007 eV. The mean is over a mesh of 1,009 k-points that is skewed to keep off the planes where symmetry allows no splitting. The largest splitting found among those filled states is 0.017 eV, between −0.20 and −0.18 eV from the valence top, at a point near k = (0.33, 0.32, 0.31). Bands are paired in order of energy, which understates a splitting where they cross. Here k is in the reciprocal axes of the conventional cell."], "run_times": {"this_calculation": ["Our DFT code, r²SCAN+U+rVV10 single point, 4 runs (8 atoms, spin-polarised): from 8 s (36 k-points, light settings) to 17 s (252 k-points) on 4 vCPUs (Intel Xeon), summing to 44 s.", "Our DFT code, r²SCAN+U+rVV10 search for the lowest filling of the orbitals, 2 runs (8 atoms, 3×3×3 k-mesh, spin-polarised, light settings): 19 to 41 s each on 4 vCPUs (Intel Xeon)."]}}], "notes_on_the_results": {"notes": ["In the calculated order, spins are opposed in all of the Ti–Ti pairs at 2.94 Å. The real crystal's pattern can be another.", "It is an altermagnet, of g-wave type. No translation or inversion takes one spin's atoms to the other's, but a sixfold screw rotation does. So the two spins' bands are split, with a sign that changes across four surfaces through Γ. Of the orders that were searched, the best that isn't an altermagnet lies within 0.5 meV per Ti of it, which is too close to rank. That compares the best order of each sort on the structure and k-points of the search's rougher runs, and so leaves out what each gains by relaxing. An order that alternates from cell to cell is no altermagnet. For each of the 3 distinct ways to double the cell, the one that is most like this order was also run, with no atom moved from this order's own relaxed structure. The lowest of those, which alternates across the (100) planes, lies within 0.5 meV per Ti of it, which is too close to rank. The energy that is given for the best other order counts the lowest of the doubled cells too.", "The splittings leave out spin–orbit coupling, and are between each band and the same band of the other spin at its k-point. A mean splitting is over a mesh of 1,009 k-points that is skewed to keep off the planes where symmetry allows no splitting. The largest splitting found in the top 1 eV of the filled states is 0.024 eV, between −0.19 and −0.16 eV from the valence top, at a point near k = (0.33, 0.32, 0.31). Bands are paired in order of energy, which understates a splitting where they cross. Here k is in the reciprocal axes of the conventional cell.", "The remaining notes are on the crystal's structure and ground state.", "The crystal lies 32 meV per atom above another structure of this formula, a measured one (COD 1535654) in space group C2/m."]}, "run_times": {"this_property": ["Our DFT code, r²SCAN+U+rVV10 single point with band energies (8 atoms, 252 k-points, bands at 504 k-points, spin-polarised): 21 s on 16 vCPUs (AMD EPYC).", "Our DFT code, r²SCAN+U+rVV10 single point (8 atoms, 6×6×6 k-mesh, spin-polarised): 14 s on 4 vCPUs (Intel Xeon).", "Our DFT code, r²SCAN+U+rVV10 single point, 3 runs (16 atoms, 108 k-points, spin-polarised): 10 to 16 s each on 16 vCPUs (AMD EPYC), summing to 37 s.", "Together these used 16 vCPU-minutes."]}}